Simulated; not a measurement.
{"formula": "SrIn(PO4)2", "space_group": "C2/m", "property": "magnetocrystalline anisotropy and orbital moments", "method": {"name": "r²SCAN with spin–orbit coupling, by second variation with a local stand-in for r²SCAN's exchange–correlation kernel in the spins' response", "program": "dft", "known_error": "On 20 ferromagnetic metals in our tests, given their measured structures and orders, it had the measured easy direction for 15 and the anisotropy constant within a factor of two for 10, but another order can reverse its sign."}, "notes": ["These values belong to the calculated collinear order, which may well not be the real one, and another order would have others.", "The finest k-mesh has 2,048 points, with 99 empty bands and a smearing of 0.1 eV.", "An element's sites are numbered as they come in the structure.", "The remaining notes are on the crystal's structure and ground state.", "r²SCAN can give a metal moments that are too large, or that the real one lacks, and can choose the wrong order."], "caution": "The crystal's structure or ground state is in some doubt; see the notes after the results.", "structure": {"cell": {"a": 8.178, "b": 5.336, "c": 7.594, "beta": 92.59}, "sites": [["Sr", "2a", 0, 0, 0], ["In", "2c", 0, 0, 0.5], ["P", "4i", 0.3716, 0, 0.7227], ["O", "4i", 0.2549, 0, 0.5586], ["O", "4i", 0.2928, 0, 0.901], ["O", "8j", 0.0216, 0.262, 0.2858]], "relaxed_in": "r²SCAN", "starting_structure": "a calculated one from the Alexandria database"}, "values": {"anisotropy_constant_MJ_per_m3": null}, "ground_state": {"method": "r²SCAN", "program": "dft", "energy_above_hull_meV_per_atom": 101, "magnetic_order": "ferromagnetic", "kind_of_order_is_decided_in_this_method": false}, "notes_on_the_results": {"notes": ["None of the figures below is given as a value, since it is an oxide or a halide that comes out as a metal, which is often false and then spoils the anisotropy.", "Spin–orbit coupling is added to the collinear state by second variation. In r²SCAN the spin moments within atomic spheres are O1 0.13, O2 0.12, O3 0.07 μB. The net spin moment gives μ₀M = 0.07 T.", "The easiest direction comes out as [1 0 −0.87]. Spins along b cost 0.0003 meV per magnetic atom more, and along [0.77 0 1], the hardest, 0.0008. The barrier between the first two is K = 0.0025 MJ/m³, to within about 0.0013 from the k-points and their smearing.", "Orbital moments within atomic spheres, in second variation, with the spins along [1 0 −0.87] and then along b, and positive where parallel to the atom's spin: O2 0.003 and 0.000 μB.", "The remaining notes are on the crystal's structure and ground state.", "The magnetic order is undecided, since a rougher run with opposed spins, which are slight within the atomic spheres, ended near or below parallel spins and wasn't followed up.", "The ground state's Fermi level lies about 0.4 eV below a gap of about 4.7 eV, with 1 hole between them for every 12 atoms. The crystal's carriers and moments are those of holes in its anions' p bands. A functional without exact exchange spreads such holes too far, and so can a hybrid on the same symmetric structure. A real crystal would probably trap them, on single anions or in bonds between two, and not be a magnetic metal."]}, "run_times": {"this_property": ["r²SCAN single point with force-theorem magnetic anisotropy, 2 runs (12 atoms, 256 k-points, spin-polarised): 46 s and 2.6 min (2,048-point k-mesh for the non-self-consistent bands) on 16 vCPUs.", "pymatgen, Ewald sums of magnetic dipoles: 1 s on 4 vCPUs (AMD EPYC).", "Together these used 54 vCPU-minutes."]}}